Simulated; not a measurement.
{"formula": "WSi2", "space_group": "I4/mmm", "property": "relaxed structure and ground state", "method": {"name": "B3LYP", "program": "dft", "in_general": "The crystal is relaxed with density functional theory in a plane-wave PAW code, using B3LYP, a hybrid functional that was fitted to molecules, with a fifth of exact exchange, with spin. DFT starts from a learned potential's guess (PET-MAD or PET-OMat) where that lies near the starting structure, and from the starting structure too where the guess goes far. A few collinear magnetic orders are tried wherever a moment survives, and the relaxation keeps the starting symmetry unless such an order lowers it. All this is at 0 K, for perfectly ordered crystals, without zero-point energy, spin–orbit coupling, a Hubbard U or long-range dispersion forces. Here r²SCAN relaxes each crystal first and searches its magnetic orders. B3LYP then relaxes it again on a coarser k-mesh, and its energy is corrected to the usual mesh by the change that r²SCAN shows between the two. In HSE06, where we tested it, that leaves an error of about 2 meV per atom in an insulator, and up to 20 in a metal. Where both functionals give a crystal no moments and a gap of over 0.15 eV, and r²SCAN shows that the coarser mesh displaces its structure, that is corrected in the same way."}, "notes": ["B3LYP began from r²SCAN's result, and ran on a coarser k-mesh. Its energy is corrected to the usual mesh by the change that r²SCAN shows between the two, which in a metal leaves it uncertain by 5 to 20 meV per atom."], "values": {"volume_Å3_per_atom": 13.83, "density_g_per_cm3": 9.6, "formation_energy_eV_per_atom": -0.044, "band_gap_eV": 0.0, "magnetic_order": "none"}, "structure": {"cell": {"a": 3.249, "c": 7.862}, "sites": [["W", "2a", 0, 0, 0], ["Si", "4e", 0, 0, 0.3359]], "relaxed_in": "B3LYP", "starting_structure": "a measured one from the Crystallography Open Database", "before_relaxation": {"space_group": "I4/mmm", "cell": {"a": 3.214, "c": 7.83}, "sites": [["W", "2a", 0, 0, 0], ["Si", "4e", 0, 0, 0.3347]]}}, "measured": ["Measured at an unlisted temperature: a = 3.214 Å and c = 7.830 Å (Materials Research Society Symposia Proceedings 646 N4.3.1, 2001; COD 1532195). The relaxed volume is 2.6% larger. In the measured cell, the relaxed fractional coordinates put every atom within 0.01 Å of its measured place."], "notes_on_the_results": {"notes": ["Relaxed WSi₂: space group I4/mmm, 3 atoms in the primitive cell, 13.83 Å³ per atom, 9.60 g/cm³", "Neighbours: W has 10 Si (8 at 2.63 and 2 at 2.64 Å) and 4 W at 3.25 Å. Si has 5 Si (1 at 2.58 and 4 at 2.67 Å) and 5 W (4 at 2.63 and 1 at 2.64 Å).", "Formation energy: −0.044 eV per atom, from bcc W (space group Im-3m) and Si (space group Fd-3m).", "Magnetism: no moments. No lower state with moments came from a search in r²SCAN, or from a start with high spins in B3LYP.", "r²SCAN had relaxed the crystal to 13.42 Å³ per atom.", "Band gap (B3LYP): none, so it is a metal."]}, "run_times": {"this_calculation": ["r²SCAN single point, 6 runs (3 atoms): from 7 s (200 k-points, spin-polarised) to 17 s (4,800 k-points) on 4 vCPUs (Intel Xeon), summing to 58 s.", "r²SCAN relaxation (3 atoms, 972 k-points, 5 steps): 12 s on 4 vCPUs (Intel Xeon).", "r²SCAN relaxation (3 atoms, 5,400 k-points, 5 steps): 5 s on 16 vCPUs (Intel Xeon).", "B3LYP single point, 3 runs (3 atoms, 512 k-points): from 26 s to 19 min (spin-polarised) on 16 vCPUs (Intel Xeon), summing to 38 min.", "B3LYP relaxation (3 atoms, 512 k-points, 5 steps): 11 min on 16 vCPUs (AMD EPYC).", "Together these used 13 vCPU-hours."]}}